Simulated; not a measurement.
{"material": "amorphous SiO₂/largely crystalline HfO₂ with an oxide layer of 75% Lu and 25% Gd", "family": "dipole layers between amorphous silica and largely crystalline hafnia", "design": {"dopant": "Lu", "codopant": "Gd", "share": 25}, "added_cations_1e14_per_cm2": {"Gd": 1.81, "Lu": 5.44}, "method": "Learned potentials made this structure. NEP89 quenched the two films, and PET-MAD relaxed them, and then, with every mass set to 25 u, melted the middle of the stack at 5000 K, held it at 3200 K for 4.5 ps, cooled it to 1400 K in 9 ps and then to 100 K, and relaxed it. r²SCAN in VASP at 420 eV (PAW, Γ point, dipole correction) then relaxed it for up to 12 steps, towards 0.12 eV/Å. Atoms tagged 0 stayed where the potentials put them, and those tagged 2 moved as one body. A threshold shift is the vacuum step of a blank, which is the same stack with a layer of HfO₂, less this stack's. The learned potential is poor for open 4f shells, so it melted Y in place of Gd, and only the DFT relaxation tells the two apart. There Gd is trivalent, with its 4f electrons held in the core, so their levels are left out of the gap. Our DFT code has no PAW file of Eu, Gd or Yb with 4f in the core, so VASP calculated these cells. The undoped ones are our DFT code's.", "check_against_measurements": "This method missed its check: for six elements, differences between mean shifts were 0.32 V off, where 0.25 was allowed and predicting no change gives 0.44. That supports a large change's direction, and not its size. The other quantities are unchecked. Measured with Gd alone, in other stacks: about −0.35 V from a cap of unknown dose, though +0.11 V without the gate's silicon overlayer (Caraveo-Frescas et al., Applied Physics Letters, 2012). No measured shift was compared for Lu.", "limits": "There is no silicon channel, gate metal or fixed charge, and the layer was put at the interface by hand. The potentials have no explicit long-range electrostatics. PET-MAD's energies favour large dipoles more than r²SCAN's do, so it probably exaggerates differences between layers. The slab's free faces can set its gap. The melt's height is fixed by an assumed volume for each oxide, which the added thickness mostly repeats.", "note": "This is one small glass. Its step scatters from glass to glass by 0.6 to 1.2 V, depending on the layer, so only the mean of many is a prediction. A state's shares are of its weight inside VASP's PAW spheres, and another division would give other shares.", "zero_of_the_shifts": "The blank only adds HfO₂ to HfO₂, which should shift nothing, yet its vacuum step lies 0.26 ± 0.05 V from that of the stack with no layer, for an unknown cause. So the zero of these shifts is unsure by about that much, and those from the blank were mostly more negative than the measured ones.", "threshold_shift_of_all_cells_V": {"mean": -0.373, "standard_error": 0.072, "cells": 128, "mean_from_the_stack_with_no_layer": -0.108}, "r2SCAN": {"vacuum_step_hafnia_less_silica_eV": -1.785, "slab_gap_eV": 4.289, "highest_filled_state_shares": {"O": 0.96, "Si": 0.01, "Hf": 0.0, "Gd": 0.03, "Lu": 0.0}, "lowest_empty_state_shares": {"O": 0.14, "Si": 0.0, "Hf": 0.86, "Gd": 0.0, "Lu": 0.0}, "threshold_shift_V": 0.125, "largest_force_left_eV_per_angstrom": 0.367, "dopants": {"Gd": {"effective_coordination_number": 4.59, "oxygen_bond_angstrom": 2.28, "share_of_its_oxygens_on_Si": 0.73, "share_of_its_oxygens_on_Hf": 0.27}, "Lu": {"effective_coordination_number": 4.71, "oxygen_bond_angstrom": 2.15, "share_of_its_oxygens_on_Si": 0.52, "share_of_its_oxygens_on_Hf": 0.67}}, "Si_O_Si_bridges": 41, "oxygens_on_one_Si": 15, "O_O_bonds": 0}, "structure_from_the_learned_potentials": {"cell_angstrom": [10.5, 10.5, 29.0], "elements": "O O O O O O Si O O O O Si O Si O O O O O O Si Si O O O Si O O Si Si O O Si O O O Si Si O O O Si O Si O Si O O O O O Si Si Si O O Si Si O Si O Si O Si O O O Si O O O Si O Hf Hf O O Hf O Hf Hf O O Hf O O Hf O O O O O Hf Hf Hf O O O O O O Hf O Hf O O O Hf O Hf O Hf Hf Hf O O Hf O O O O O O Hf O O O O O O O O Hf O O O Hf Hf O O Hf Hf O O Gd Lu Lu O Lu O O O Lu O Lu O O Gd O O O O O Lu", "tags": "01110010100100101010101110010100001011001011010001100111001001001101110112221122112222222111111122212222122211122111112121111222112112212122211111111111111111111111", "positions_angstrom": [[5.513, 0.102, 5.48], [9.473, 0.73, 9.775], [3.608, 3.597, 13.356], [6.076, 7.611, 10.568], [1.048, 9.253, 6.243], [4.401, 6.578, 8.368], [4.343, 3.346, 9.623], [0.268, 1.223, 5.438], [5.161, 1.621, 13.041], [9.171, 1.807, 7.425], [7.974, 6.078, 5.31], [3.765, 2.025, 13.796], [6.774, 4.021, 6.289], [9.333, 6.546, 8.052], [7.222, 1.515, 11.704], [2.059, 8.61, 8.557], [7.926, 9.33, 11.548], [5.366, 3.629, 8.37], [9.511, 6.666, 9.673], [2.837, 3.448, 8.93], [4.974, 7.776, 9.35], [8.251, 4.642, 6.089], [4.402, 4.453, 10.838], [5.837, 5.358, 15.485], [1.202, 3.623, 15.768], [6.03, 10.327, 8.494], [4.247, 4.987, 6.326], [6.777, 0.287, 9.844], [10.263, 1.562, 8.577], [2.225, 8.857, 10.134], [8.074, 7.434, 7.497], [4.642, 2.486, 6.071], [9.298, 1.867, 5.805], [9.106, 3.44, 5.367], [9.41, 0.698, 12.227], [2.879, 0.58, 5.979], [5.608, 1.107, 11.515], [4.023, 4.82, 12.375], [4.71, 0.629, 7.953], [7.489, 8.835, 5.384], [10.246, 2.822, 13.667], [4.408, 0.924, 6.363], [1.242, 7.769, 10.931], [0.139, 2.511, 15.235], [7.22, 0.104, 7.44], [6.605, 5.143, 14.076], [5.75, 8.758, 8.257], [9.016, 5.047, 7.478], [2.831, 7.26, 6.423], [1.622, 3.146, 11.312], [0.83, 1.08, 15.464], [1.318, 0.357, 6.359], [1.547, 7.996, 7.149], [1.503, 3.73, 9.841], [5.405, 5.538, 13.03], [1.208, 5.325, 9.859], [7.268, 7.373, 6.064], [4.265, 6.544, 6.746], [5.328, 10.006, 11.687], [5.257, 3.793, 6.758], [1.049, 0.831, 7.896], [6.37, 8.745, 11.73], [5.643, 7.14, 6.104], [7.098, 10.354, 5.828], [4.736, 1.962, 10.427], [3.769, 8.375, 10.258], [0.276, 7.023, 7.432], [8.302, 0.39, 10.96], [6.354, 8.16, 13.236], [0.232, 2.978, 9.167], [8.124, 0.929, 5.166], [0.333, 6.445, 10.614], [3.039, 8.614, 13.67], [0.414, 1.868, 23.403], [0.415, 7.122, 23.401], [5.667, 3.021, 23.824], [0.17, 4.869, 17.891], [1.573, 5.594, 16.512], [9.168, 8.272, 23.826], [9.166, 9.708, 22.297], [0.248, 0.638, 19.599], [9.106, 9.839, 20.177], [2.16, 8.27, 23.827], [7.414, 7.124, 23.406], [7.414, 0.618, 21.816], [3.914, 0.618, 21.814], [2.165, 4.457, 22.304], [5.665, 8.272, 23.834], [9.165, 5.83, 23.774], [5.816, 4.789, 20.12], [5.664, 9.801, 20.156], [1.378, 7.023, 18.17], [5.463, 8.814, 18.196], [1.595, 7.08, 13.532], [7.372, 0.648, 19.75], [3.924, 7.705, 18.716], [7.418, 3.344, 22.01], [3.915, 5.87, 21.819], [0.418, 5.861, 21.822], [7.963, 10.408, 14.789], [0.416, 3.335, 22.012], [3.914, 7.12, 23.406], [5.662, 0.58, 23.771], [2.164, 9.705, 22.296], [4.05, 10.31, 18.083], [0.415, 8.585, 22.003], [2.168, 5.828, 23.776], [5.666, 4.461, 22.3], [2.391, 9.248, 16.368], [1.913, 10.025, 14.663], [2.758, 6.546, 15.163], [5.664, 9.709, 22.302], [9.168, 4.459, 22.303], [7.528, 5.712, 19.693], [0.32, 6.026, 14.822], [9.204, 4.582, 20.124], [4.17, 0.93, 19.747], [0.434, 8.825, 13.986], [2.163, 3.017, 23.832], [3.752, 1.78, 15.38], [3.915, 3.343, 22.015], [2.017, 4.798, 20.214], [3.393, 2.571, 19.033], [2.317, 8.864, 18.271], [2.516, 1.051, 13.28], [9.164, 0.578, 23.77], [3.916, 8.592, 22.017], [0.414, 0.611, 21.818], [8.973, 1.791, 19.458], [0.756, 1.983, 18.261], [7.414, 5.871, 21.822], [9.264, 7.115, 19.549], [8.972, 8.654, 18.318], [9.165, 3.02, 23.829], [5.663, 5.83, 23.774], [7.741, 4.949, 17.784], [7.415, 1.874, 23.399], [0.393, 5.829, 19.618], [7.414, 8.592, 22.015], [2.163, 0.575, 23.768], [3.914, 1.87, 23.4], [7.166, 6.496, 16.59], [2.157, 10.171, 20.002], [7.478, 3.885, 13.618], [8.098, 1.7, 13.809], [0.946, 1.259, 11.817], [9.335, 3.289, 18.01], [6.893, 7.304, 18.549], [4.638, 7.421, 14.471], [5.896, 1.884, 19.55], [9.18, 2.694, 15.939], [0.246, 9.608, 18.226], [9.54, 4.886, 13.64], [7.374, 9.915, 18.126], [2.57, 2.462, 17.04], [2.938, 5.993, 12.488], [1.857, 10.289, 10.68], [8.591, 8.635, 14.165], [7.872, 6.219, 14.396], [8.688, 7.826, 16.463], [5.684, 7.956, 16.307], [3.104, 4.591, 17.3], [10.43, 6.084, 12.16], [3.851, 4.664, 19.279]]}, "structure_after_r2SCAN": {"cell_angstrom": [10.5, 10.5, 29.0], "elements": "O O O O O O Si O O O O Si O Si O O O O O O Si Si O O O Si O O Si Si O O Si O O O Si Si O O O Si O Si O Si O O O O O Si Si Si O O Si Si O Si O Si O Si O O O Si O O O Si O Hf Hf O O Hf O Hf Hf O O Hf O O Hf O O O O O Hf Hf Hf O O O O O O Hf O Hf O O O Hf O Hf O Hf Hf Hf O O Hf O O O O O O Hf O O O O O O O O Hf O O O Hf Hf O O Hf Hf O O Gd Lu Lu O Lu O O O Lu O Lu O O Gd O O O O O Lu", "tags": "01110010100100101010101110010100001011001011010001100111001001001101110112221122112222222111111122212222122211122111112121111222112112212122211111111111111111111111", "positions_angstrom": [[5.513, 0.102, 5.48], [9.545, 0.67, 9.777], [3.85, 3.535, 13.237], [6.139, 7.584, 10.521], [1.048, 9.253, 6.243], [4.401, 6.578, 8.368], [4.362, 3.324, 9.615], [0.268, 1.223, 5.438], [5.536, 1.614, 12.962], [9.171, 1.807, 7.425], [7.974, 6.078, 5.31], [4.108, 1.983, 13.682], [6.774, 4.021, 6.289], [9.333, 6.546, 8.052], [7.518, 1.405, 11.632], [2.059, 8.61, 8.557], [8.086, 9.272, 11.386], [5.366, 3.629, 8.37], [9.534, 6.694, 9.668], [2.837, 3.448, 8.93], [4.999, 7.766, 9.342], [8.251, 4.642, 6.089], [4.505, 4.505, 10.737], [6.007, 5.309, 15.376], [1.421, 3.548, 15.59], [6.03, 10.327, 8.494], [4.247, 4.987, 6.326], [6.543, 0.394, 9.866], [10.263, 1.562, 8.577], [2.273, 8.876, 10.126], [8.074, 7.434, 7.497], [4.642, 2.486, 6.071], [9.298, 1.867, 5.805], [9.106, 3.44, 5.367], [9.695, 0.515, 12.357], [2.879, 0.58, 5.979], [5.848, 1.023, 11.326], [4.172, 4.799, 12.282], [4.71, 0.629, 7.953], [7.489, 8.835, 5.384], [10.413, 2.798, 13.503], [4.408, 0.924, 6.363], [1.308, 7.766, 10.922], [0.339, 2.455, 15.05], [7.22, 0.104, 7.44], [6.761, 5.108, 13.957], [5.75, 8.758, 8.257], [9.016, 5.047, 7.478], [2.831, 7.26, 6.423], [1.707, 3.18, 11.301], [1.025, 1.01, 15.182], [1.318, 0.357, 6.359], [1.547, 7.996, 7.149], [1.515, 3.74, 9.827], [5.546, 5.541, 12.935], [1.217, 5.331, 9.812], [7.268, 7.373, 6.064], [4.265, 6.544, 6.746], [5.508, 9.957, 11.797], [5.257, 3.793, 6.758], [1.049, 0.831, 7.896], [6.524, 8.695, 11.672], [5.643, 7.14, 6.104], [7.098, 10.354, 5.828], [4.764, 2.0, 10.504], [3.82, 8.408, 10.252], [0.276, 7.023, 7.432], [8.667, 0.3, 11.109], [6.606, 8.046, 13.149], [0.223, 2.962, 9.213], [8.124, 0.929, 5.166], [0.374, 6.465, 10.577], [3.245, 8.54, 13.511], [0.61, 1.835, 23.144], [0.611, 7.09, 23.142], [5.863, 2.988, 23.566], [0.38, 4.815, 17.689], [1.782, 5.532, 16.333], [9.364, 8.24, 23.567], [9.361, 9.675, 22.038], [0.452, 0.588, 19.35], [9.307, 9.799, 19.94], [2.355, 8.237, 23.568], [7.61, 7.091, 23.147], [7.61, 0.586, 21.558], [4.11, 0.586, 21.556], [2.361, 4.424, 22.046], [5.861, 8.239, 23.575], [9.361, 5.797, 23.516], [6.012, 4.742, 19.888], [5.871, 9.772, 19.927], [1.583, 6.98, 17.969], [5.668, 8.782, 17.98], [1.762, 7.033, 13.426], [7.578, 0.606, 19.503], [4.126, 7.682, 18.498], [7.614, 3.312, 21.751], [4.11, 5.837, 21.56], [0.614, 5.828, 21.563], [8.049, 10.289, 14.752], [0.612, 3.303, 21.753], [4.11, 7.088, 23.147], [5.858, 0.548, 23.512], [2.359, 9.673, 22.037], [4.258, 10.268, 17.862], [0.61, 8.552, 21.744], [2.363, 5.795, 23.517], [5.862, 4.428, 22.041], [2.642, 9.216, 16.172], [2.164, 9.953, 14.469], [2.964, 6.52, 15.042], [5.86, 9.676, 22.043], [9.364, 4.426, 22.044], [7.722, 5.664, 19.463], [0.508, 5.97, 14.71], [9.408, 4.536, 19.89], [4.38, 0.889, 19.507], [0.67, 8.77, 13.892], [2.358, 2.985, 23.574], [4.055, 1.782, 15.276], [4.111, 3.311, 21.756], [2.208, 4.761, 19.979], [3.589, 2.534, 18.848], [2.529, 8.817, 18.059], [2.867, 1.0, 13.163], [9.359, 0.545, 23.511], [4.111, 8.559, 21.758], [0.61, 0.578, 21.559], [9.184, 1.732, 19.214], [0.972, 1.929, 18.032], [7.609, 5.838, 21.563], [9.456, 7.058, 19.322], [9.183, 8.61, 18.12], [9.361, 2.987, 23.571], [5.859, 5.797, 23.515], [7.97, 4.902, 17.577], [7.611, 1.842, 23.14], [0.593, 5.795, 19.388], [7.61, 8.559, 21.756], [2.359, 0.543, 23.509], [4.11, 1.838, 23.142], [7.347, 6.457, 16.417], [2.358, 10.12, 19.766], [7.654, 3.877, 13.475], [8.11, 1.64, 13.839], [1.175, 1.306, 11.902], [9.548, 3.263, 17.83], [7.06, 7.246, 18.364], [4.824, 7.391, 14.332], [6.103, 1.823, 19.28], [9.388, 2.62, 15.789], [0.448, 9.559, 17.997], [9.699, 4.839, 13.571], [7.578, 9.846, 17.913], [2.803, 2.434, 16.857], [3.04, 5.921, 12.401], [1.899, 10.305, 10.688], [8.832, 8.567, 14.053], [8.045, 6.167, 14.307], [8.906, 7.749, 16.311], [5.891, 7.929, 16.121], [3.304, 4.528, 17.123], [10.491, 6.078, 12.114], [4.045, 4.611, 19.079]]}, "run_times": ["melt and quench of 2 cells with the learned potential PET-MAD, 64 runs (164 atoms): 4,223 to 5,994 s each on 4 vCPUs (AMD EPYC).", "r²SCAN relaxation in VASP, 128 runs (164 atoms): 2,207 to 19,687 s each on 16 vCPUs (AMD EPYC, Intel Xeon).", "HSE06 single point in VASP, 4 runs (164 atoms): 1,446 to 2,193 s each on 16 vCPUs (AMD EPYC)."]}